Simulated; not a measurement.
{"formula": "IrPtZn6", "space_group": "Fmmm", "property": "optical response and colour of a metal", "method": {"name": "r²SCAN", "program": "dft", "known_error": "In our tests on 21 metals, its reflectance near 633 nm missed the measured one by 4 percentage points in the median, but by 19 to 28 in copper, TiN and AuAl₂, and in an earlier test by 38 in VN."}, "notes": ["The spectrum is that of independent particles, without local fields or spin–orbit coupling. The free electrons' damping isn't calculated, but taken as 0.1 eV. The transitions between bands are smeared by 0.1 eV, and their lifetimes, which would smooth peaks and dips, are left out.", "A reflectance is a flat surface's at normal incidence, and the colour is that of its mirror reflection in daylight. They and ε are means over polarisations. The film is free-standing and has that mean ε, and the sunlight is AM1.5G. The sphere is far smaller than the wavelength, and a value for a range is a mean over photon energy.", "The lowest plasmon is taken as the first energy at which ε₁ rises through zero with an ε₂ under 2, or under 5 if that zero is sharp. The strongest peak of energy loss can lie far higher. Over 8 eV ε₁ often grazes zero, so the plasmon can be many eV wide, and another zero could have counted. Its energy hasn't been tested against measurement."], "structure": {"cell": {"a": 5.723, "b": 7.388, "c": 10.62}, "sites": [["Ir", "4a", 0, 0, 0], ["Pt", "4b", 0, 0, 0.5], ["Zn", "8i", 0, 0, 0.2473], ["Zn", "16j", 0.25, 0.25, 0.1215]], "relaxed_in": "r²SCAN", "starting_structure": "a calculated one from the Alexandria database"}, "values": {"unscreened_plasma_energy_of_free_electrons_eV": 6.28, "least_unscreened_plasma_energy_over_polarisations_eV": 5.24, "polarisation_of_plasmon_and_onset": "along b", "lowest_plasmon_eV": 14.75, "interband_onset_eV": null, "reflectance_percent": {"450 nm": 57, "550 nm": 61, "633 nm": 67, "650 nm": 68}, "permittivity_at_633_nm": {"ε1": -12, "ε2": 16}, "interband_ε2": {"0.5 eV": 108, "0.75 eV": 45, "1 eV": 32, "1.25 eV": 27, "1.5 eV": 24, "2 eV": 15, "3 eV": 12, "5 eV": 9.4}, "plasmonic_quality_−ε1/ε2_at_633_nm": 0.71, "colour_CIELAB": {"L*": 83, "a*": 3, "b*": 4, "C*": 5}, "sunlight_absorbed_by_an_opaque_piece_percent": 31, "daylight_through_a_10_nm_film_percent": 28, "width_of_hyperbolic_range_eV": 0.0, "absorption_of_a_small_sphere_in_water_um2_per_um3": {"400 to 700 nm": 16, "700 to 1350 nm": 4.2}, "mean_interband_ε2_from_800_to_2500_nm": 39}, "ground_state": {"method": "r²SCAN", "program": "dft", "energy_above_hull_meV_per_atom": 103, "magnetic_order": "none"}, "notes_on_the_results": {"notes": ["The free electrons' plasma energy is 6.28 eV (5.2 along a, 7.0 along b and 6.5 along c). The plasmon is given for light polarised along b, where the crystal conducts best. With the transitions between bands, the lowest plasmon lies at 14.75 eV, where that polarisation's ε₁ rises through zero and ε₂, with the free electrons' part, is 1.3.", "For light polarised along b, the ε₂ of the transitions between bands is already over 1 at 0.3 eV, the lowest energy that is looked at, so no onset is given. A clear window, in which it stays under 1 just above the plasmon, is looked for only where the plasmon lies under 5 eV.", "At 633 nm, by axis, ε is 0.63 + 18i along a, −22 + 18i along b and −13 + 13i along c. Depending on the polarisation, it reflects 52% along a, 78% along b and 71% along c, a contrast of 27 points by the unrounded values.", "The absorption of a small sphere of it in water has no strong, clear peak between 0.5 and 5 eV, but rises to 58 μm² per μm³ by 5 eV. The sphere's plasmon needs ε₁ near −3.5 and a small ε₂.", "From 1.41 eV to 2.74 eV, ε₁ is negative for one polarisation and positive for another, and that is the widest of several such stretches. But to count as hyperbolic it has to be larger in size than ε₂ in both, and no such range is 0.05 eV wide. Within that stretch it comes nearest at 2.36 eV, where ε is 3.0 + 17i along a, −15 + 12i along b and −5.1 + 12i along c."]}, "run_times": {"this_property": ["r²SCAN single point with independent-particle optics (8 atoms, 512 k-points, 101 bands, k·p interpolation between the k-points): 2.3 min on 4 vCPUs (Intel Xeon)."]}}